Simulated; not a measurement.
{"formula": "CeHf3O8", "space_group": "P-1", "property": "point defect", "of": {"defect": "interstitial O"}, "method": {"name": "r²SCAN supercell at one k-point, searched from several starting structures in PBEsol, relaxed in VASP, given its energies by single points in our DFT code, corrected for its size, and set against HSE06's band edges", "program": "VASP 6.6.1 for the supercells' structures, with our DFT code for their energies, our DFT code for the band edges and the permittivity, and pydefect 0.10.1 for the correction", "known_error": "This sort of defect wasn't checked systematically, but donors' levels deeper than 0.1 eV were 0.4 eV from measured ones on average, and anion vacancies' 0.6 eV; formation energies were 0.5 eV off for Schottky and Frenkel pairs, nearly all in halides, and a like calculation of neutral oxygen vacancies was 0.8 eV off. All those tests but the oxygen vacancies' had VASP's energies for the supercells, and not our DFT code's. The cells weren't relaxed again in our DFT code, which would usually change the energies only slightly. A capture's relaxation and emission peak are more sensitive to that."}, "notes": ["Charges from +2 to −2 were calculated, in a supercell of 96 atoms whose images lie 10.9 Å apart. There, at one mean-value k-point, away from Γ, VASP relaxed 17 defect structures with PBEsol, and then, with r²SCAN, the best at each charge that the defect held. A relaxation stops, often at its first step in the second functional, once it is predicted to gain under 4 meV more in the first or 8 meV in the second, and that gain is counted. One that runs out of steps may have up to 50 meV left. The size correction (after Kumagai and Oba) uses a static permittivity of 20 to 31 by axis.", "The remaining notes are on the crystal's structure and ground state.", "The gap in r²SCAN is typically 20 to 30% too narrow, by our tests."], "caution": "Some of these results are doubtful; see the notes after them.", "structure": {"cell": {"a": 5.239, "b": 5.429, "c": 10.404, "alpha": 89.47, "beta": 88.98, "gamma": 82.34}, "sites": [["Ce", "2i", 0.2369, 0.2131, 0.2633], ["Hf", "2i", 0.2225, 0.7101, 0.4822], ["Hf", "2i", 0.2289, 0.2222, 0.7698], ["Hf", "2i", 0.2333, 0.7095, 0.9865], ["O", "2i", 0.0119, 0.4838, 0.1216], ["O", "2i", 0.0455, 0.9601, 0.1212], ["O", "2i", 0.0505, 0.465, 0.6238], ["O", "2i", 0.065, 0.9808, 0.6203], ["O", "2i", 0.4281, 0.9067, 0.8629], ["O", "2i", 0.4434, 0.8539, 0.3464], ["O", "2i", 0.4483, 0.3687, 0.4094], ["O", "2i", 0.4683, 0.3985, 0.8906]], "relaxed_in": "r²SCAN", "starting_structure": "an ordered model of a disordered alloy, made by putting other elements into a structure from the Materials Project or the Crystallography Open Database and relaxing it with the learned potential PET-OMat"}, "values": {"host_band_gap_eV": 3.92, "stable_charges": [2, 1, 0, -2], "transition_levels": [{"charges": "+2/+1", "above_valence_band_eV": 0.69, "below_conduction_band_eV": 3.23}, {"charges": "+1/0", "above_valence_band_eV": 0.76, "below_conduction_band_eV": 3.16}, {"charges": "0/-2", "above_valence_band_eV": 2.1, "below_conduction_band_eV": 1.82}], "formation_energy_with_fermi_level_at_valence_band_top_eV": {"+2": 0.82, "+1": 1.51, "0": 2.27, "-1": 4.79, "-2": 6.47}, "formation_energy_with_fermi_level_in_mid_gap_eV": 2.27, "growth_for_these_energies": {"favours_the_defect": "most", "chemical_potentials_from_elements_at_0_K_eV": {"O": -1.1}, "in_equilibrium_with": ["the phases into which the crystal would decompose, in its place", "O₂ gas at 1000 K and 1 bar"]}, "opposite_growth": {"chemical_potentials_from_elements_at_0_K_eV": {"O": -3.13}, "in_equilibrium_with": ["the phases into which the crystal would decompose, in its place", "solid CeO₂ from the Materials Project", "solid HfO₂ from the Materials Project", "solid Ce₂Hf₂O₇ (structure by analogy)"], "adds_to_formation_energy_eV": 2.03}, "unpaired_electrons": {"+2": 0, "+1": 1, "0": 0, "-2": 0}, "capture_of_a_carrier": {"charge_before": -1, "captures": "electron", "zero_phonon_line_eV": 2.24, "relaxation_energy_eV": 1.37, "mean_phonon_energy_meV": 51, "huang_rhys_factor": 26.8, "classical_barrier_to_nonradiative_capture_eV": 0.14, "emission_peak_if_radiative_eV": 0.87, "emission_width_at_300_K_eV": 0.72}}, "ground_state": {"method": "r²SCAN", "program": "our DFT code", "energy_above_hull_meV_per_atom": 62, "magnetic_order": "none"}, "notes_on_the_results": {"notes": ["Aligned by the mean electrostatic potential, HSE06's valence-band top lies 0.66 eV below r²SCAN's, and its conduction-band bottom 0.93 eV above r²SCAN's, whose gap is 2.34 eV with the supercell's settings. These values leave out spin–orbit coupling, which narrows the ground state's gap by 0.09 eV. Unless it is said below, a deep level stays put while those edges move, so its depth changes by that edge's shift.", "The formation energies and levels are from single points in our DFT code with r²SCAN, at the same k-point, on the structures that VASP relaxed: the perfect cell's and the defect's at charges of +2, +1, 0, −1 and −2, and also as the trapped hole distorts it. The elements' energies are our DFT code's too, as the chemical potentials are. The structures, the spins, the orbitals that decide which states count and the relaxation that follows a capture are VASP's. So are r²SCAN's own gap and band edges above, and the energy by which the perfect crystal traps a carrier, which therefore compares only roughly with the energies here.", "The level (0/−2) takes more than one electron at once (negative U), and there the charge −1 lies 0.42 eV higher.", "At a charge of −2, it has 2 Hf at 2.09 to 2.27 Å, 1 Ce at 2.24 Å and 3 O at 2.38 to 2.52 Å, and one O atom has moved 0.9 Å away from it. At a charge of 0, it has 1 O at 1.51 Å. At a charge of +1, with one unpaired electron and 53% of the atoms' spin on one O, it has 1 O at 1.46 Å. At a charge of +2, it has 2 O at 1.44 to 1.47 Å.", "These energies put the crystal 62 meV per atom above its competing phases of other formulas, so it is taken as level with them, which narrows the chemical potentials' range or fixes them. From its element at 0 K, whatever else that would form, it costs 1.10 eV less.", "At a charge of −1 the defect can capture an electron from the conduction-band bottom, which frees 2.24 eV. The atoms then move, by 3.8 amu^½ Å in mass-weighted distance, and give 1.37 eV to phonons, so the emission peaks at 0.87 eV. Of that relaxation, 0.25 eV is the correction for the cell's size, mostly for the ions' polarisation beyond it. The motion and its forces are only those within the cell. By the forces that set off that motion, the phonons' mean energy is 51 meV, and so the Huang–Rhys factor is 27. That makes the band 0.62 eV wide at half its height in the cold, and 0.72 eV at 300 K. The two states' parabolas cross 0.14 eV up, which is the classical barrier to capture without light. Any error in HSE06's gap passes into these energies. This capture is at the level (−1/−2), 1.68 eV above the valence-band top and 2.24 eV below the conduction-band bottom. That isn't among the levels above, since the state at a charge of −1 misses being stable by 0.42 eV where it comes nearest. In that state, with one unpaired electron and 85% of the atoms' spin on two O, it has 2 O at 2.04 to 2.49 Å, 2 Hf at 2.15 to 2.19 Å and 1 Ce at 2.36 Å, and one O atom has moved 0.8 Å away from it. Stiff modes rule the phonons' mean energy, so the Huang–Rhys factor is a lower bound. The electron is taken from its band's edge, though by this method it first traps itself in this crystal, by 0.67 eV, which would lower the zero-phonon line by as much. In our tests in GaN, this method's emission peaks were 0.15 to 0.9 eV too low.", "Much of the conduction-band bottom lies on Ce, whose 4f levels r²SCAN misplaces, so the defect's levels are less sure than usual.", "O₂ is taken as no richer than at 1000 K and 1 bar, and all else is at 0 K. With the Fermi level less than 0.68 eV below the conduction-band bottom its energy is below zero, so it would form until it had pushed the Fermi level back. No growth is in equilibrium with so unstable a crystal. Its own atoms' chemical potentials are on average 0.06 eV higher than those that are used, and one element's may be many times that, which would shift the formation energies, but not the levels.", "By this method, the last hole at a charge of +2 is bound hardly more deeply, if at all, than one that traps itself in the perfect crystal, which gains 0.51 eV with its self-interaction avoided. So it may belong or pass to the host, and that charge may not be stable. The charge +1 is stable by only 0.04 eV, which is within this method's error, so it may not be stable at all. Each charge's spin was chosen at a k-point that splits degenerate levels, and in PBEsol unless another came close there, so a higher one may be the true one. Only its likeliest places were calculated, so a lower one may have been missed. Only the nearest neighbours are listed, so longer bonds may be left out. HSE06 often makes so wide a gap too narrow, by a few tenths of an eV or, in the widest, by over 2 eV, so levels may lie further from one edge or both than is given, and one just inside the true gap may be missed. The edges' error also passes into the formation energies of charged states, and of those with a shallow or localised carrier."]}, "run_times": {"this_property": ["Our DFT code, r²SCAN single point, 8 runs: from 22 s (24 atoms, 40 k-points) to 16 min (97 atoms, 1 k-point, spin-polarised, charged cell) on 4 vCPUs, summing to 66 min.", "Our DFT code, HSE06 single point with band energies (24 atoms, 50 k-points, bands at 3 k-points): 9.1 min on 16 vCPUs (AMD EPYC).", "Our DFT code, r²SCAN single point with band energies (24 atoms, 64 k-points, bands at 4 k-points): 18 s on 16 vCPUs (AMD EPYC).", "Our DFT code, r²SCAN single point with band energies (24 atoms, 64 k-points, bands at 14 k-points): 1.9 min on 4 vCPUs (Intel Xeon).", "Our DFT code, r²SCAN DFPT Γ-point phonons, permittivity and Born charges with their ground state (24 atoms, 50 k-points, 72-point k-mesh for the field's response in a reduced basis): 28 min on 16 vCPUs (AMD EPYC).", "pydefect, finite-size charge corrections, 26 runs: 2 to 4 s each on 4 vCPUs, summing to 67 s.", "Its runs, timed or not, include those on the perfect crystal, and any on an element, but not those behind its hull of competing phases."]}}